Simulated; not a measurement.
{"material": "Fe(110) on Pt₂Si(112) (ThH₂ structure)", "family": "metal films on silicides and a germanide", "design": {"metal": "Fe(110)", "substrate": "Pt2Si(112)"}, "interface": "Fe(110) on Pt₂Si(112) (ThH₂ structure)", "metal_structure": "bcc", "model": "A clean film on a clean face, at 0 K. It is strained to a common cell with at least six of its atoms to a layer, and never to a smaller one or a multiple of that, even where the two lattices match, so it usually meets the face at many different sites. The work of adhesion is the work to part them, or twice the metal's surface energy if that is less. The contact angle follows from it by the Young–Dupré equation.", "method": "r²SCAN+rVV10 with PAW at 450 eV, in the DFT code. The learned potential PET-MAD searched for the face's reconstruction and the film's placing, and DFT relaxed the lowest that it found, with the ceramic's lower half held and the film's outer layers rigid. There is no dipole correction. Each material's crystal and surface energy, and an insulator's band edges, were calculated once beforehand, and aren't among this design's timed runs.", "check_against_measurements": {"summary": "No measurement of wetting was found for these crystals, so the values are unchecked. On insulating oxides and halides, the same method's changes were 0.73 J/m² off, against 0.84 for predicting none.", "properties": {}}, "warnings": ["PET-MAD has no spin and distorts iron films, so this placing is little better than random. A defect left in the film can lower the work by about 0.25 J/m².", "The pair was screened for reactions by a potential with no spin, which can miss this metal's."], "work_of_adhesion_J_per_m2": 4.16, "work_to_part_J_per_m2": 4.16, "work_to_part_before_sides_relax_J_per_m2": 4.28, "work_to_part_by_PET_MAD_J_per_m2": 4.16, "given_back_as_sides_relax_J_per_m2": {"film": 0.04, "ceramic": 0.08}, "contact_angle_degrees": 62, "metal_surface_energy_J_per_m2": 2.84, "ceramic_surface_energy_mean_of_both_faces_J_per_m2": 1.81, "first_layer_above_highest_ceramic_atom_angstrom": 2.05, "first_layer_to_nearest_ceramic_atom": {"Fe–Si": {"least_angstrom": 2.45, "mean_angstrom": 2.84, "film_atoms": 12, "film_atoms_near_the_least": 8, "near_means_within_angstrom": 0.35}, "Fe–Pt": {"least_angstrom": 2.53, "mean_angstrom": 2.6, "film_atoms": 12, "film_atoms_near_the_least": 12, "near_means_within_angstrom": 0.35}}, "in_the_top_angstrom_of_a_cell_of_the_bare_face": "1 Si and 2 Pt", "area_angstrom2": 67.9, "film_principal_strains": [0.0074, -0.0254], "angle_as_laid_between_film_shortest_in_plane_bond_and_face_shortest_repeat_degrees": 34.4, "k_mesh": [4, 3, 1], "crystals": ["Pt₂Si is indexed in I4/mmm, with a = 3.935 Å, c = 5.933 Å, as DFT relaxed it. It started from the Crystallography Open Database's entry 1539010, which PET-MAD relaxed first."], "structure_relaxed_by_PET_MAD": {"cell_angstrom": [[-5.564, 4.067, 0.0], [-5.564, -8.134, 0.0], [0.0, 0.0, 26.865]], "elements": ["Si", "Si", "Si", "Pt", "Pt", "Pt", "Pt", "Pt", "Pt", "Si", "Si", "Si", "Pt", "Pt", "Pt", "Pt", "Pt", "Pt", "Si", "Si", "Si", "Pt", "Pt", "Pt", "Pt", "Pt", "Pt", "Pt", "Pt", "Pt", "Pt", "Pt", "Pt", "Si", "Si", "Si", "Pt", "Pt", "Pt", "Pt", "Pt", "Pt", "Si", "Si", "Si", "Fe", "Fe", "Fe", "Fe", "Fe", "Fe", "Fe", "Fe", "Fe", "Fe", "Fe", "Fe", "Fe", "Fe", "Fe", "Fe", "Fe", "Fe", "Fe", "Fe", "Fe", "Fe", "Fe", "Fe", "Fe", "Fe", "Fe", "Fe", "Fe", "Fe", "Fe", "Fe", "Fe", "Fe", "Fe", "Fe", "Fe", "Fe", "Fe", "Fe", "Fe", "Fe", "Fe", "Fe", "Fe", "Fe", "Fe", "Fe"], "positions_angstrom": [[-8.349, -1.645, 5.5], [-8.349, -5.712, 5.5], [-2.785, -1.645, 5.5], [-9.694, -3.678, 5.642], [-4.129, 0.389, 5.642], [-4.129, -3.678, 5.642], [-7.008, -3.678, 5.645], [-1.443, 0.389, 5.645], [-7.008, 0.389, 5.645], [-5.566, -3.677, 7.542], [-5.566, -7.744, 7.542], [-5.566, 0.39, 7.542], [-6.951, -1.644, 7.583], [-6.951, -5.711, 7.583], [-1.387, -1.644, 7.583], [-4.179, -5.71, 7.583], [-4.179, 2.424, 7.583], [-4.179, -1.644, 7.583], [-8.346, -1.643, 9.574], [-8.346, -5.71, 9.574], [-2.782, -1.643, 9.574], [-9.738, -3.676, 9.574], [-4.173, 0.391, 9.574], [-4.173, -3.676, 9.574], [-6.955, -3.676, 9.574], [-1.391, 0.391, 9.574], [-6.955, 0.391, 9.574], [-6.942, -1.635, 11.554], [-6.971, -5.724, 11.637], [-1.408, -1.641, 11.605], [-4.184, -5.718, 11.578], [-4.169, 2.437, 11.577], [-4.149, -1.659, 11.662], [-5.54, -3.679, 11.606], [-5.62, -7.759, 11.617], [-5.531, 0.4, 11.572], [-9.749, -3.677, 13.539], [-4.177, 0.464, 13.579], [-4.247, -3.753, 13.7], [-6.946, -3.635, 13.572], [-1.39, 0.328, 13.695], [-6.931, 0.4, 13.528], [-8.323, -1.632, 13.611], [-8.268, -5.694, 13.788], [-2.928, -1.689, 13.91], [-9.585, -1.654, 15.554], [-7.066, -1.788, 15.572], [-10.064, 1.819, 15.856], [-10.895, -3.636, 15.744], [-8.414, -3.88, 15.727], [-11.488, -0.163, 15.856], [-12.313, -5.72, 15.513], [-9.881, -5.85, 15.558], [-12.864, -2.234, 15.867], [-8.105, 0.431, 15.734], [-11.211, -7.896, 15.735], [-14.274, -4.276, 15.854], [-9.624, 0.004, 17.396], [-7.025, -0.382, 17.538], [-4.656, -0.709, 17.553], [-11.016, -2.001, 17.413], [-8.433, -2.355, 17.475], [-6.064, -2.715, 17.531], [-12.405, -4.079, 17.386], [-9.812, -4.452, 17.539], [-7.442, -4.764, 17.566], [-13.753, -6.08, 17.383], [-11.222, -6.42, 17.508], [-8.861, -6.768, 17.517], [-9.408, -1.133, 19.347], [-7.089, -1.811, 19.347], [-10.335, 1.578, 19.347], [-10.799, -3.167, 19.347], [-8.48, -3.844, 19.347], [-11.726, -0.455, 19.347], [-12.19, -5.2, 19.347], [-9.872, -5.878, 19.347], [-13.117, -2.489, 19.347], [-8.017, 0.9, 19.347], [-11.263, -7.911, 19.347], [-14.508, -4.522, 19.347], [-9.872, 0.223, 21.366], [-7.553, -0.455, 21.366], [-5.234, -1.133, 21.366], [-11.262, -1.811, 21.366], [-8.944, -2.489, 21.366], [-6.626, -3.167, 21.366], [-12.654, -3.844, 21.366], [-10.335, -4.522, 21.366], [-8.017, -5.2, 21.366], [-14.045, -5.878, 21.366], [-11.726, -6.556, 21.366], [-9.408, -7.234, 21.366]]}, "structure_relaxed_by_DFT": {"cell_angstrom": [[-5.564, 4.067, 0.0], [-5.564, -8.134, 0.0], [0.0, 0.0, 26.865]], "elements": ["Si", "Si", "Si", "Pt", "Pt", "Pt", "Pt", "Pt", "Pt", "Si", "Si", "Si", "Pt", "Pt", "Pt", "Pt", "Pt", "Pt", "Si", "Si", "Si", "Pt", "Pt", "Pt", "Pt", "Pt", "Pt", "Pt", "Pt", "Pt", "Pt", "Pt", "Pt", "Si", "Si", "Si", "Pt", "Pt", "Pt", "Pt", "Pt", "Pt", "Si", "Si", "Si", "Fe", "Fe", "Fe", "Fe", "Fe", "Fe", "Fe", "Fe", "Fe", "Fe", "Fe", "Fe", "Fe", "Fe", "Fe", "Fe", "Fe", "Fe", "Fe", "Fe", "Fe", "Fe", "Fe", "Fe", "Fe", "Fe", "Fe", "Fe", "Fe", "Fe", "Fe", "Fe", "Fe", "Fe", "Fe", "Fe", "Fe", "Fe", "Fe", "Fe", "Fe", "Fe", "Fe", "Fe", "Fe", "Fe", "Fe", "Fe"], "positions_angstrom": [[-8.349, -1.645, 5.5], [-8.349, -5.712, 5.5], [-2.785, -1.645, 5.5], [-9.694, -3.678, 5.642], [-4.129, 0.389, 5.642], [-4.129, -3.678, 5.642], [-7.008, -3.678, 5.645], [-1.443, 0.389, 5.645], [-7.008, 0.389, 5.645], [-5.566, -3.677, 7.542], [-5.566, -7.744, 7.542], [-5.566, 0.39, 7.542], [-6.951, -1.644, 7.583], [-6.951, -5.711, 7.583], [-1.387, -1.644, 7.583], [-4.179, -5.71, 7.583], [-4.179, 2.424, 7.583], [-4.179, -1.644, 7.583], [-8.346, -1.643, 9.574], [-8.346, -5.71, 9.574], [-2.782, -1.643, 9.574], [-9.738, -3.676, 9.574], [-4.173, 0.391, 9.574], [-4.173, -3.676, 9.574], [-6.955, -3.676, 9.574], [-1.391, 0.391, 9.574], [-6.955, 0.391, 9.574], [-6.934, -1.628, 11.548], [-6.96, -5.706, 11.608], [-1.395, -1.655, 11.595], [-4.177, -5.726, 11.559], [-4.159, 2.43, 11.58], [-4.144, -1.646, 11.621], [-5.545, -3.675, 11.59], [-5.595, -7.755, 11.597], [-5.523, 0.398, 11.594], [-9.717, -3.676, 13.552], [-4.147, 0.474, 13.618], [-4.16, -3.751, 13.611], [-6.929, -3.597, 13.582], [-1.378, 0.328, 13.637], [-6.931, 0.353, 13.562], [-8.335, -1.653, 13.592], [-8.267, -5.658, 13.693], [-2.814, -1.691, 13.713], [-9.404, -1.284, 15.76], [-7.096, -1.877, 15.718], [-10.352, 1.538, 15.734], [-10.845, -3.288, 15.78], [-8.452, -3.966, 15.805], [-11.701, -0.607, 15.724], [-12.199, -5.357, 15.701], [-9.86, -5.941, 15.697], [-13.147, -2.564, 15.844], [-8.06, 0.818, 15.823], [-11.234, -8.0, 15.773], [-14.477, -4.652, 15.835], [-9.858, 0.12, 17.788], [-7.531, -0.559, 17.798], [-5.219, -1.239, 17.812], [-11.246, -1.904, 17.814], [-8.93, -2.586, 17.805], [-6.607, -3.262, 17.777], [-12.628, -3.948, 17.804], [-10.31, -4.633, 17.794], [-7.994, -5.299, 17.829], [-14.033, -5.976, 17.83], [-11.716, -6.643, 17.796], [-9.4, -7.333, 17.802], [-9.385, -1.232, 19.831], [-7.066, -1.91, 19.831], [-10.312, 1.479, 19.831], [-10.776, -3.266, 19.831], [-8.457, -3.943, 19.831], [-11.703, -0.554, 19.831], [-12.167, -5.299, 19.831], [-9.848, -5.977, 19.831], [-13.094, -2.588, 19.831], [-7.994, 0.802, 19.831], [-11.24, -8.01, 19.831], [-14.485, -4.621, 19.831], [-9.848, 0.124, 21.85], [-7.53, -0.554, 21.85], [-5.212, -1.232, 21.85], [-11.24, -1.91, 21.85], [-8.921, -2.588, 21.85], [-6.603, -3.266, 21.85], [-12.631, -3.943, 21.85], [-10.312, -4.621, 21.85], [-7.994, -5.299, 21.85], [-14.022, -5.977, 21.85], [-11.703, -6.655, 21.85], [-9.385, -7.332, 21.85]]}, "notes_on_the_results": {"warnings": ["The ceramic itself would cleave for less than the work of adhesion, at 3.62 J/m²."]}, "run_times": ["search of a film's placings with PET-MAD (93 atoms): 82 s on 16 vCPUs (AMD EPYC).", "r²SCAN+rVV10 relaxation of a slab, 7 runs (45 to 93 atoms): 32 to 5,033 s each on 16 vCPUs (AMD EPYC, Intel Xeon)."]}